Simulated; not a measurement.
{"formula": "Na2CrCl4", "space_group": "P2_1/c", "property": "band gap and magnetic moments under pressure", "method": {"name": "r²SCAN+U (U = 1 eV on Cr), from cells of slightly less and more volume with the shape and atoms relaxed, at 0 K", "program": "dft", "known_error": "In our tests of r²SCAN on nine mostly stiff crystals without moments, the gap's dE/d ln V was on average 1.0 eV from the measured one and its dE/dP 7 meV per GPa, though a soft crystal's error per GPa can be many times that, and those tests say nothing of a magnet's slopes."}, "notes": ["The remaining notes are on the crystal's structure and ground state.", "In our tests on five chlorides and bromides, the gap in r²SCAN with a U was up to 1.5 eV too narrow.", "r²SCAN+U can choose the wrong magnetic order, or give one to a crystal that really has none."], "structure": {"cell": {"a": 3.948, "b": 11.529, "c": 6.939, "beta": 92.33}, "sites": [["Na", "4e", 0.4845, 0.1816, 0.5941], ["Cr", "2a", 0, 0, 0], ["Cl", "4e", 0.0106, 0.6963, 0.6158], ["Cl", "4e", 0.44, 0.0473, 0.2421]], "relaxed_in": "r²SCAN+U (U = 1 eV on Cr)", "starting_structure": "a measured one from the Crystallography Open Database"}, "values": {"gap_slope_with_pressure_meV_per_GPa": -85.5, "gap_slope_with_log_volume_eV": 2.26, "least_direct_gap_slope_with_log_volume_eV": 2.26, "log_moment_slope_with_log_volume": 0.07, "hydrostatic_bulk_modulus_GPa": 26.5}, "ground_state": {"method": "r²SCAN+U", "program": "dft", "energy_above_hull_meV_per_atom": 4, "band_gap_eV": 1.82, "magnetic_order": "antiferromagnetic"}, "notes_on_the_results": {"notes": ["With 2% less and more volume (steps of 0.02 in ln V), and the shape and atoms relaxed, in the same magnetic order, the pressure changes by +0.56 and −0.50 GPa, which is a bulk modulus of 26.5 GPa. Each 1% of volume changes a by 0.43%, b by 0.27% and c by 0.31%, and the angles too.", "The r²SCAN+U gap changes by −45 meV when squeezed and by +45 meV when stretched, so dE/d ln V is 2.26 eV and dE/dP is −85.5 meV per GPa.", "The gap stays direct, so the least direct gap has nearly the same slope.", "The integral of the spin density's size, which is 0.60 μB per atom, changes by −0.15% when squeezed and by +0.15% when stretched, so d ln m/d ln V is 0.07."]}, "run_times": {"this_property": ["r²SCAN+U relaxation in a fixed cell, 9 runs (28 atoms, 72 k-points, spin-polarised): from 34 s (1 step) to 92 s (4 steps) on 16 vCPUs (AMD EPYC), summing to 7.7 min.", "r²SCAN+U single point with band energies, 3 runs (28 atoms, 72 k-points, bands at 39 k-points, spin-polarised): 30 to 44 s each on 16 vCPUs (AMD EPYC), summing to 1.8 min.", "Together these used 2.5 vCPU-hours."]}}